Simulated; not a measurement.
{"formula": "Y3CoAl3", "space_group": "C2/m", "property": "orbital make-up of the electronic states", "method": {"name": "r²SCAN, with Löwdin's projections of the states", "program": "our DFT code", "known_error": "In our tests on 61 crystals, our DFT code and VASP agreed within 0.05 eV on a centre and 1 point on a share nine times in ten, but another choice of orbitals often changes a share by 10 to 60% of itself, and typically moves a centre by 0.1 eV, or by 0.3 for an early metal's d and 0.7 for a metal's p."}, "notes": ["Our DFT code projects the states on free atoms' orbitals, made orthogonal by Löwdin's method, and our own script averages over energy, so counts and shares are approximate.", "A shell's centre is the mean energy of the middle 80% of its filled states, over all its element's atoms, and its marks are the means around their 10% and 90% points. Its count includes its share of the bonds, so a formally empty shell has one too.", "Energies are from the Fermi level, and states are counted down to −12 eV, or −17 for Y 4d and Al 3p. A shell may have gaps between its marks, so its centre is a mean and needn't be a level. Weight in a distant band can pull a mark far out, and the centre too.", "Densities of states are of both spins, and are converged to about 5%, except beside narrow peaks and in dips. Those at the Fermi level are averaged over about 0.1 eV, so beside a steep edge they take in its tail.", "The rest of the states lies in shells that aren't named, such as most elements' outer s, or in no orbital, as between the atoms. Most metals' empty p shells aren't projected on, so their neighbours' counts and shares take in part of that weight.", "The d shell of Y is wide enough to take in part of the neighbours' states, so its weight in the filled states and at the Fermi level can be too high.", "The remaining notes are on the crystal's structure and ground state.", "r²SCAN puts the magnetic metals Cr, Fe and Co too low in energy beside many of their compounds, so one that has been made can seem unstable, most of all where that element is among its competing phases.", "A non-collinear magnetic order, of which none was calculated, may be lower.", "r²SCAN can give a metal moments that are too large, or that the real one lacks, and can choose the wrong order."], "structure": {"cell": {"a": 11.429, "b": 3.717, "c": 15.281, "beta": 106.77}, "sites": [["Y", "4i", 0.0174, 0, 0.3877], ["Y", "4i", 0.1251, 0, 0.9225], ["Y", "4i", 0.2417, 0, 0.241], ["Co", "4i", 0.2921, 0, 0.6261], ["Al", "4i", 0.3172, 0, 0.4636], ["Al", "4i", 0.4029, 0, 0.923], ["Al", "4i", 0.4774, 0, 0.7702]], "relaxed_in": "r²SCAN", "starting_structure": "a calculated one from the Alexandria database"}, "values": {"filled_shells": {"Y 4d": {"electrons_per_atom": 2.1, "centre_eV": -1.7, "lower_mark_eV": -4.7, "upper_mark_eV": -0.2}, "Co 3d": {"electrons_per_atom": 7.9, "centre_eV": -1.99, "lower_mark_eV": -3.1, "upper_mark_eV": -0.8}, "Al 3p": {"electrons_per_atom": 2.3, "centre_eV": -2.19, "lower_mark_eV": -5.2, "upper_mark_eV": -0.5}}, "states_at_the_fermi_level_per_eV_per_atom": 0.65, "mean_states_per_eV_per_atom_in_ranges_from_the_fermi_level": {"−1.5 to 0 eV": 0.86, "−0.3 to 0 eV": 0.68, "0 to 0.3 eV": 0.63, "0 to 1.5 eV": 0.72}, "shares_at_the_fermi_level_percent": {"Y 4d": 56, "Al 3p": 22, "Co 3d": 13, "the rest": 9}, "states_at_the_fermi_level_per_eV_per_atom_of_its_element": {"Y 4d": 0.85, "Co 3d": 0.57, "Al 3p": 0.34}}, "ground_state": {"method": "r²SCAN", "program": "our DFT code", "energy_above_hull_meV_per_atom": 37, "magnetic_order": "antiferromagnetic"}, "notes_on_the_results": {"notes": ["Within 1.5 eV of the Fermi level the density of states, per eV and atom and averaged over about 0.1 eV, is highest (1.16) at −1.25 eV. It stays above half of that from −2.93 to +1.43 eV, which reaches beyond those 1.5 eV. Within 1.5 eV of the Fermi level it is lowest (0.53) at the upper end of that range."]}, "run_times": {"this_property": ["Our DFT code, r²SCAN single point with density of states, 2 runs (28 atoms, 300 k-points, 1,083-point k-mesh for the density of states, spin-polarised): 7.1 to 11 min each on 16 vCPUs (AMD EPYC)."]}}